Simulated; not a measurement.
{"formula": "UBC", "space_group": "Cmcm", "property": "optical response and colour of a metal", "method": {"name": "r²SCAN", "program": "dft", "known_error": "In our tests on 21 metals, its reflectance near 633 nm missed the measured one by 4 percentage points in the median, but by 19 to 28 in copper, TiN and AuAl₂, and in an earlier test by 38 in VN."}, "notes": ["The spectrum is that of independent particles, without local fields or spin–orbit coupling. The free electrons' damping isn't calculated, but taken as 0.1 eV. The transitions between bands are smeared by 0.1 eV, and their lifetimes, which would smooth peaks and dips, are left out.", "A reflectance is a flat surface's at normal incidence, and the colour is that of its mirror reflection in daylight. They and ε are means over polarisations. The film is free-standing and has that mean ε, and the sunlight is AM1.5G. The sphere is far smaller than the wavelength, and a value for a range is a mean over photon energy.", "These are the figures of the magnetic order that is given, and can change much with that order. The plasma energy and colour can be far off if the moments are false. Correlation, which makes the electrons of a narrow f band heavier, is left out, so the real plasma energies are probably lower. Its magnetic order, with its orbitals, has less symmetry than the structure, and so adds to any difference between polarisations. Domains, or warmth, would average that part out. r²SCAN misplaces the f levels of uranium, so the transitions from or to them are unreliable.", "The lowest plasmon is taken as the first energy at which ε₁ rises through zero with an ε₂ under 2, or under 5 if that zero is sharp. The strongest peak of energy loss can lie far higher. Over 8 eV ε₁ often grazes zero, so the plasmon can be many eV wide, and another zero could have counted. Its energy hasn't been tested against measurement.", "The remaining notes are on the crystal's structure and ground state.", "A partly filled 5f shell has several states in r²SCAN, and a calculation can end in one that is up to 0.1 eV per atom above the lowest, with another gap and another ranking of the magnetic orders. In our tests, r²SCAN's volumes for metals with moments on uranium ran from 4% too small to 7% too large. In our tests against measurement, r²SCAN bound uranium's carbides too weakly, by 0.05 to 0.3 eV per atom, and most where they have least carbon.", "DFT can miss strong correlation in the 5f bands of uranium, so the real states at the Fermi level may be quite different.", "r²SCAN can give a metal moments that are too large, or that the real one lacks, and can choose the wrong order."], "caution": "The crystal's structure or ground state is in some doubt; see the notes after the results.", "values": {"unscreened_plasma_energy_of_free_electrons_eV": 1.89, "polarisation_of_plasmon_and_onset": "along a", "lowest_plasmon_eV": 18.36, "interband_onset_eV": null, "reflectance_percent": {"450 nm": 41, "550 nm": 50, "633 nm": 55, "650 nm": 55}, "permittivity_at_633_nm": {"ε1": -0.63, "ε2": 22}, "interband_ε2": {"0.5 eV": 40, "0.75 eV": 31, "1 eV": 30, "1.25 eV": 32, "1.5 eV": 30, "2 eV": 20, "3 eV": 12, "5 eV": 8.0}, "plasmonic_quality_−ε1/ε2_at_633_nm": 0.03, "colour_CIELAB": {"L*": 76, "a*": 1, "b*": 10, "C*": 10}, "sunlight_absorbed_by_an_opaque_piece_percent": 48, "daylight_through_a_10_nm_film_percent": 28, "width_of_hyperbolic_range_eV": null, "absorption_of_a_small_sphere_in_water_um2_per_um3": {"400 to 700 nm": 15, "700 to 1350 nm": 4.2}, "mean_interband_ε2_from_800_to_2500_nm": 32}, "structure": {"cell": {"a": 3.658, "b": 12.001, "c": 3.321}, "sites": [["U", "4c", 0, 0.1385, 0.25], ["B", "4c", 0, 0.4649, 0.25], ["C", "4c", 0, 0.3342, 0.25]], "relaxed_in": "r²SCAN", "starting_structure": "a calculated one from the Materials Project"}, "ground_state": {"method": "r²SCAN", "program": "dft", "energy_above_hull_meV_per_atom": 0, "magnetic_order": "antiferromagnetic"}, "notes_on_the_results": {"notes": ["The free electrons' plasma energy is 1.89 eV (2.1 along a, 1.5 along b and 2.0 along c). The plasmon is given for light polarised along a, where the crystal conducts best. That polarisation's ε₁ first rises through zero at 0.42 eV, but with an ε₂ of 54 that is too damped to count as a plasmon. The lowest zero that is sharp, or has little loss, is the plasmon at 18.36 eV.", "For light polarised along a, the ε₂ of the transitions between bands is already over 1 at 0.3 eV, the lowest energy that is looked at, so no onset is given. A clear window, in which it stays under 1 just above the plasmon, is looked for only where the plasmon lies under 5 eV.", "At 633 nm, by axis, ε is 5.5 + 17i along a, 0.65 + 20i along b and −8.0 + 29i along c. Depending on the polarisation, it reflects 46% along a, 53% along b and 65% along c, a contrast of 19 points.", "The absorption of a small sphere of it in water has no strong, clear peak between 0.5 and 5 eV, but rises to 45 μm² per μm³ by 5 eV. The sphere's plasmon needs ε₁ near −3.5 and a small ε₂.", "From 1.81 eV to 2.60 eV, ε₁ is negative for one polarisation and positive for another, and that is the widest of several such stretches. But to count as hyperbolic it has to be larger in size than ε₂ in both, and no such range is 0.05 eV wide. Within that stretch it comes nearest at 2.04 eV, where ε is 5.1 + 16i along a, 0.99 + 19i along b and −9.1 + 23i along c.", "The order of its spins splits polarisations that the structure makes alike, so its contrast between polarisations and any hyperbolic range may owe something to that order, and aren't given as values.", "The remaining notes are on the crystal's structure and ground state.", "The ground state's moments on uranium are the spins alone, without the orbital moments that spin–orbit coupling brings. The real moments on uranium, and their order, may be quite different, and in many such metals they vanish."]}, "run_times": {"this_property": ["r²SCAN single point with independent-particle optics (12 atoms, 640 k-points, 96 empty bands, spin-polarised): 19 min on 16 vCPUs (AMD EPYC)."]}}